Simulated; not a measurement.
{"formula": "La2Ti3VO10", "space_group": "I-4m2", "property": "magnetic ground state among collinear orders", "method": {"name": "r²SCAN", "program": "dft", "known_error": "On oxides and halides that come out as metals without a U in our tests, it told rightly whether a magnet has a net moment or is an antiferromagnet in 25 of 44, and gave moments to 32 of 38 that have no magnetic order. Its competing phases and elements may have used any of our builds. Put on one zero, their energies agreed within 0.13 meV per atom in nine of ten, but about one magnetic run in fifty ended in another state."}, "notes": ["The moments are spins alone, and a site's is that within a sphere whose radius is about 0.4 of its atom's shortest bond.", "A label such as Ti2 counts that element's sites, in the structure's order.", "Plain r²SCAN's moments in the antiferromagnetic metals that we tested were about right where the measured ones are large, but 1 to 2 μB too high where those are about 2 μB or less. Plain r²SCAN also gives moments, small or large, to many metals that have no magnetic order.", "Without a U, r²SCAN can turn an insulating oxide or halide with moments into a metal."], "caution": "Some of these results are doubtful; see the notes after them.", "structure": {"cell": {"a": 3.919, "c": 24.162}, "sites": [["La", "4e", 0, 0, 0.4138], ["Ti", "2a", 0, 0, 0], ["Ti", "4e", 0, 0, 0.1666], ["V", "2c", 0, 0.5, 0.25], ["O", "4e", 0, 0, 0.0793], ["O", "4e", 0, 0, 0.2427], ["O", "4f", 0, 0.5, 0.0022], ["O", "4f", 0, 0.5, 0.1613], ["O", "4f", 0, 0.5, 0.6489]], "relaxed_in": "r²SCAN", "starting_structure": "a calculated one from the Alexandria database"}, "values": {"magnetic_order": "antiferromagnetic", "kind_of_order_is_decided_in_this_method": true, "net_moment_μB_per_formula_unit": 0.0, "site_moments_μB": {"Ti2": [0.07, -0.07, 0.0], "V": [1.51, -1.51]}, "list_of_orders": [{"order": "the ground state's order (spins opposed in half of the V–V pairs at 3.92 Å and half at 12.49 Å)", "energy_meV_per_magnetic_atom": -4.6}, {"order": "spins opposed in 3/4 of the V–V pairs at 3.92 Å and half at 12.49 Å", "energy_meV_per_magnetic_atom": -1.3}, {"order": "parallel spins", "energy_meV_per_magnetic_atom": 0}, {"order": "spins opposed in none of the V–V pairs at 3.92 Å and all at 12.49 Å", "energy_meV_per_magnetic_atom": 0.2}, {"order": "spins opposed in all of the V–V pairs at 3.92 Å and half at 12.49 Å", "energy_meV_per_magnetic_atom": 22}]}, "ground_state": {"method": "r²SCAN", "program": "dft", "energy_above_hull_meV_per_atom": 59}, "notes_on_the_results": {"notes": ["By their coarse meshes of k-points, the list's energies can be several meV off.", "Spins are opposed in half of the V–V pairs at 3.92 Å and in all at 5.54 Å. The spins form alternating (101) layers, 3.9 Å apart. The pairs that O bridges at over 140° are V–O–V at 3.92 Å (170°), half opposed.", "This is the lowest state found from ten collinear starts. The list's distances and energies, per V, are from rougher runs with fewer k-points, on the structure relaxed from parallel spins. With the two compared states relaxed and with the full k-points, this state lies 34 meV per V below parallel spins. The list leaves out the state without moments, which lies at +789.", "By our own fit to the orders' energies, the couplings compete. So a non-collinear order, which this search leaves out, is likely to be lower on the undistorted crystal, although this order's distortion can make up for that.", "In its magnetic order, a distortion shifts atoms by up to 0.04 Å, which is averaged out in the structure that is given. Before that averaging, V has 6 O at 1.96 to 2.18 Å."]}}